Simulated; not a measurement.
{"formula": "Ti4Co", "space_group": "I4/m", "property": "relaxed structure and formation energy", "method": {"name": "r²SCAN", "program": "dft", "known_error": "On magnetic metals in our tests, it missed measured formation enthalpies by 0.08 eV per atom and volumes by 2% on average. Its competing phases and elements may have used any of our builds. Put on one zero, their energies agreed within 0.13 meV per atom in nine of ten, but about one magnetic run in fifty ended in another state."}, "notes": ["A learned potential took the relaxation's first steps, and DFT finished it. No distortion of lower symmetry was looked for, except any that an order of spins or orbitals brings, so the crystal may be unstable against one.", "The hull is built from a list of measured and predicted phases of these elements, in the same method. Most of those were relaxed by a learned potential and then loosely by DFT, which in a few left the potential's cell as it was.", "In our tests the cohesive energies of 22 transition metals missed by 0.4 eV per atom on average, and a compound carries its elements' errors in proportion.", "The states at the Fermi level are averaged over about 0.1 eV.", "The formation energy is relative to ω-Ti (lower in r²SCAN than its usual form) and ferromagnetic fcc Co (lower in r²SCAN than its usual form).", "Our list of phases has no other structure of this formula, so none was compared.", "r²SCAN puts the magnetic metals Cr, Fe and Co too low in energy beside many of their compounds, so one that has been made can seem unstable, most of all where that element is among its competing phases. In our tests, the formation energies of CoSb, Co₂P, Zr₂Co, HfCo₂, FeGe, FeSi and Cr₃Si lay about 0.1 to 0.2 eV per atom above measured ones, but those of Pt's alloys with Cr or Fe (CrPt₃, FePt, FePt₃ and Fe₃Pt) lay about as far below.", "r²SCAN can give a metal moments that are too large, or that the real one lacks, and can choose the wrong order."], "structure": {"cell": {"a": 7.149, "c": 3.037}, "sites": [["Ti", "8h", 0.22, 0.4127, 0], ["Co", "2a", 0, 0, 0]], "relaxed_in": "r²SCAN", "before_relaxation": {"source": "a guess, made by putting other elements into a known structure and scaling its cell", "space_group": "I4/m", "cell": {"a": 7.162, "c": 3.015}, "sites": [["Ti", "8h", 0.2234, 0.4133, 0], ["Co", "2a", 0, 0, 0]]}}, "values": {"formation_energy_eV_per_atom": -0.115, "energy_above_hull_meV_per_atom": 48, "cohesive_energy_eV_per_atom": 4.81, "band_gap_eV": 0.0, "states_at_fermi_level_per_eV_per_atom": 1.17, "unenhanced_sommerfeld_coefficient_mJ_per_K2_per_mol_of_atoms": 2.75, "density_g_per_cm3": 5.36, "volume_Å3_per_atom": 15.52, "magnetic_order": "ferrimagnetic", "kind_of_order_is_decided_in_this_method": true, "net_moment_μB_per_formula_unit": 0.01, "dimensions_of_bonding": 3, "is_polar": false, "nearest_neighbours_Å": {"Ti–Co": 2.59}, "neighbours": {"Ti": "2 Co at 2.59 Å and 11 Ti at 2.81 to 3.38 Å [1 more Co at 3.34 Å]", "Co": "8 Ti at 2.59 Å [cube]"}, "shortest_distances_of_other_pairs_Å": {"Co–Co": 3.04}, "lowest_mixture_of_other_formulas": [{"formula": "Ti", "share_of_atoms": 0.6}, {"formula": "TiCo", "space_group": "Pm-3m", "share_of_atoms": 0.4, "formation_energy_eV_per_atom": -0.408, "structure_is_from": "the Materials Project"}], "energy_above_that_mixture_meV_per_atom": 48}, "run_times": {"relaxation_and_ground_state": ["The learned potential PET-OMat, first guess at the structure, which DFT may not use (5 atoms): 8 s on 4 vCPUs (Intel Xeon).", "r²SCAN single point, 9 runs: from 5 s (5 atoms, 375 k-points, light settings) to 26 s (5 atoms, 1,280 k-points, spin-polarised) on 4 vCPUs (Intel Xeon), summing to 2.2 min.", "r²SCAN single point, 7 runs (spin-polarised): from 7 s (10 atoms, 324 k-points, light settings) to 47 s (20 atoms, 320 k-points) on 16 vCPUs (AMD EPYC), summing to 3.1 min.", "r²SCAN relaxation, 2 runs (spin-polarised): 6 s (5 atoms, 648 k-points, 5 steps) and 66 s (20 atoms, 320 k-points, 7 steps) on 16 vCPUs (AMD EPYC).", "r²SCAN single point with band energies (5 atoms, 1,280 k-points, bands at 409 k-points, spin-polarised): 9 s on 16 vCPUs (AMD EPYC).", "Together these used 80 vCPU-minutes."]}}